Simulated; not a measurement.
{"formula": "Zn3BeTe4", "space_group": "I-42m", "property": "effective masses", "method": {"name": "r²SCAN+rVV10 without spin–orbit coupling or phonons, as the bare bands' conductivity masses, averaged over each edge's carriers at 300 K", "program": "The DFT code and BoltzTraP2 26.3.1", "known_error": "In our tests against HSE06 with spin–orbit coupling, r²SCAN's mean masses were 8% off for the electrons of 12 semiconductors and 13% off for the holes of nine, which were mostly too light."}, "notes": ["A carrier's mass is the harmonic mean over directions.", "The distance to the next band is the least at one k-point, among the states within 0.1 eV of the edge.", "Spin–orbit coupling on its heavy atoms can change the masses markedly.", "Spin–orbit coupling splits a degenerate valence top, and can make the holes' density-of-states mass lighter.", "Coordinates of k are in the reciprocal axes of the conventional cell.", "The remaining notes are on the crystal's structure and ground state.", "The gap in r²SCAN+rVV10 is typically 20 to 30% too narrow, by our tests.", "With spin–orbit coupling a gap in r²SCAN+rVV10 is usually too narrow, so it needn't be nearer the real one than the gap without."], "values": {"electron_mass_mₑ": 0.28, "electron_masses_by_direction_mₑ": {"in the ab plane": 0.27, "along c": 0.28}, "electron_density_of_states_mass_mₑ": 0.5, "effective_density_of_conduction_states_at_300_K_per_cm3": 9e+18, "conduction_bottom_at": "zone-boundary point k = (0.5, 0.5, 0)", "distance_to_the_next_conduction_band_eV": 0.08, "hole_mass_mₑ": 0.48, "hole_masses_by_direction_mₑ": {"in the ab plane": 0.48, "along c": 0.47}, "hole_density_of_states_mass_mₑ": 1.2, "effective_density_of_valence_states_at_300_K_per_cm3": 3.3e+19, "valence_top_at": "Γ", "distance_to_the_next_valence_band_eV": 0.0}, "structure": {"cell": {"a": 5.972, "c": 11.918}, "sites": [["Zn", "2a", 0, 0, 0], ["Zn", "4d", 0, 0.5, 0.25], ["Be", "2b", 0, 0, 0.5], ["Te", "8i", 0.2368, 0.2368, 0.3802]], "relaxed_in": "r²SCAN+rVV10", "starting_structure": "a calculated one from the Alexandria database"}, "ground_state": {"method": "r²SCAN+rVV10", "program": "dft", "energy_above_hull_meV_per_atom": 6, "magnetic_order": "none"}, "notes_on_the_results": {"notes": ["Two bands meet at the valence top."]}, "run_times": {"this_property": ["r²SCAN+rVV10 single point with band energies, 2 runs (8 atoms, 75 k-points): 11 s (bands at 1 k-point) and 12 s (bands at 30 k-points) on 4 vCPUs (Intel Xeon).", "r²SCAN+rVV10 single point with band energies, 5 runs (8 atoms, 75 k-points): from 12 s (bands at 320 k-points) to 15 s (bands at 252 k-points) on 16 vCPUs (AMD EPYC), summing to 67 s.", "BoltzTraP2, band interpolation and Boltzmann transport (8 atoms, 7 bands, 662 irreducible k-points): 13 s on 4 vCPUs (Intel Xeon).", "Together these used 20 vCPU-minutes."]}}